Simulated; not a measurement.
{"formula": "Cu4SnP10", "space_group": "R3m", "property": "orbital make-up of the electronic states", "method": {"name": "r²SCAN, with Löwdin's projections of the states", "program": "our DFT code", "known_error": "In our tests on 61 crystals, our DFT code and VASP agreed within 0.05 eV on a centre and 1 point on a share nine times in ten, but another choice of orbitals often changes a share by 10 to 60% of itself, and typically moves a centre by 0.1 eV, or by 0.3 for an early metal's d and 0.7 for a metal's p."}, "notes": ["Our DFT code projects the states on free atoms' orbitals, made orthogonal by Löwdin's method, and our own script averages over energy, so counts and shares are approximate.", "A shell's centre is the mean energy of the middle 80% of its filled states, over all its element's atoms, and its marks are the means around their 10% and 90% points. Its count includes its share of the bonds, so a formally empty shell has one too.", "Energies are from the valence-band top, and states are counted down to −12 eV, or −17 for Sn 5s, Sn 5p and P 3p. A shell may have gaps between its marks, so its centre is a mean and needn't be a level. Weight in a distant band can pull a mark far out, and the centre too.", "The shares of the highest filled and the lowest empty state are means over any states that are degenerate with them. Those within 0.3 eV can differ, since a flatter band nearby can outweigh that state.", "The rest of the states lies in shells that aren't named, such as most elements' outer s, or in no orbital, as between the atoms. Most metals' empty p shells aren't projected on, so their neighbours' counts and shares take in part of that weight.", "These states are calculated without spin–orbit coupling, which would split Sn 5p."], "structure": {"cell": {"a": 7.276, "c": 17.762}, "sites": [["Cu", "3a", 0, 0, 0], ["Cu", "9b", 0.1632, 0.8368, 0.2067], ["Sn", "3a", 0, 0, 0.4279], ["P", "3a", 0, 0, 0.873], ["P", "9b", 0.1631, 0.8369, 0.832], ["P", "9b", 0.1646, 0.8354, 0.7092], ["P", "9b", 0.1713, 0.8287, 0.3326]], "relaxed_in": "r²SCAN", "starting_structure": "a calculated one from the Materials Project"}, "values": {"filled_shells": {"Cu 3d": {"electrons_per_atom": 9.7, "centre_eV": -2.82, "lower_mark_eV": -4.2, "upper_mark_eV": -1.5}, "Sn 5s": {"electrons_per_atom": 1.7, "centre_eV": -6.62, "lower_mark_eV": -9.6, "upper_mark_eV": -1.6}, "Sn 5p": {"electrons_per_atom": 2.3, "centre_eV": -3.24, "lower_mark_eV": -8.8, "upper_mark_eV": -1.0}, "P 3p": {"electrons_per_atom": 3.6, "centre_eV": -4.38, "lower_mark_eV": -9.6, "upper_mark_eV": -1.0}}, "shares_within_0.3_eV_of_the_valence_band_top_percent": {"P 3p": 63, "Cu 3d": 24, "Sn 5p": 2, "the rest": 11}, "shares_within_0.3_eV_of_the_conduction_band_bottom_percent": {"Sn 5p": 32, "P 3p": 25, "Sn 5s": 6, "Cu 3d": 5, "the rest": 32}, "shares_of_the_highest_filled_state_percent": {"P 3p": 73, "Cu 3d": 23, "the rest": 3}, "shares_of_the_lowest_empty_state_percent": {"Sn 5p": 26, "P 3p": 23, "Sn 5s": 12, "Cu 3d": 4, "the rest": 34}}, "ground_state": {"method": "r²SCAN", "program": "our DFT code", "energy_above_hull_meV_per_atom": 0, "magnetic_order": "none"}, "notes_on_the_results": {"notes": ["The remaining notes are on the crystal's structure and ground state.", "At its size, the gap in r²SCAN is typically 20 to 40% too narrow, by our tests, and can be under half the real one."]}, "run_times": {"this_property": ["Our DFT code, r²SCAN single point with density of states (15 atoms, 5×5×5 k-mesh, 10×10×10 k-mesh for the density of states): 32 s on 16 vCPUs (Intel Xeon)."]}}